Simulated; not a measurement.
{"formula": "Pt2PdIn", "space_group": "I-4m2", "property": "orbital make-up of the electronic states", "method": {"name": "r²SCAN, with Löwdin's projections of the states", "program": "our DFT code", "known_error": "In our tests on 61 crystals, our DFT code and VASP agreed within 0.05 eV on a centre and 1 point on a share nine times in ten, but another choice of orbitals often changes a share by 10 to 60% of itself, and typically moves a centre by 0.1 eV, or by 0.3 for an early metal's d and 0.7 for a metal's p."}, "notes": ["Our DFT code projects the states on free atoms' orbitals, made orthogonal by Löwdin's method, and our own script averages over energy, so counts and shares are approximate.", "A shell's centre is the mean energy of the middle 80% of its filled states, over all its element's atoms, and its marks are the means around their 10% and 90% points. Its count includes its share of the bonds, so a formally empty shell has one too.", "Energies are from the Fermi level, and states are counted down to −12 eV, or −17 for In 5s and In 5p. A shell may have gaps between its marks, so its centre is a mean and needn't be a level. Weight in a distant band can pull a mark far out, and the centre too.", "Densities of states are of both spins, and are converged to about 5%, except beside narrow peaks and in dips. Those at the Fermi level are averaged over about 0.1 eV, so beside a steep edge they take in its tail.", "The rest of the states lies in shells that aren't named, such as most elements' outer s, or in no orbital, as between the atoms. Most metals' empty p shells aren't projected on, so their neighbours' counts and shares take in part of that weight.", "These states are calculated without spin–orbit coupling, which would split In 5p and Pt 5d."], "caution": "The crystal's structure or ground state is in some doubt; see the notes after the results.", "structure": {"cell": {"a": 4.13, "c": 7.603}, "sites": [["Pt", "2a", 0, 0, 0], ["Pt", "2c", 0, 0.5, 0.25], ["Pd", "2b", 0, 0, 0.5], ["In", "2d", 0, 0.5, 0.75]], "relaxed_in": "r²SCAN", "starting_structure": "a calculated one from the Alexandria database"}, "values": {"filled_shells": {"Pt 5d": {"electrons_per_atom": 9.1, "centre_eV": -2.87, "lower_mark_eV": -5.0, "upper_mark_eV": -0.6}, "Pd 4d": {"electrons_per_atom": 9.3, "centre_eV": -2.78, "lower_mark_eV": -4.9, "upper_mark_eV": -0.9}, "In 5s": {"electrons_per_atom": 1.1, "centre_eV": -6.58, "lower_mark_eV": -8.6, "upper_mark_eV": -1.7}, "In 5p": {"electrons_per_atom": 2.1, "centre_eV": -4.18, "lower_mark_eV": -6.8, "upper_mark_eV": -1.2}}, "states_at_the_fermi_level_per_eV_per_atom": 0.51, "mean_states_per_eV_per_atom_in_ranges_from_the_fermi_level": {"−1.5 to 0 eV": 1.15, "−0.3 to 0 eV": 0.93, "0 to 0.3 eV": 0.38, "0 to 1.5 eV": 0.33}, "shares_at_the_fermi_level_percent": {"Pt 5d": 59, "Pd 4d": 18, "In 5p": 11, "In 5s": 2, "the rest": 10}, "states_at_the_fermi_level_per_eV_per_atom_of_its_element": {"Pt 5d": 0.6, "Pd 4d": 0.37, "In 5s": 0.048, "In 5p": 0.23}}, "ground_state": {"method": "r²SCAN", "program": "our DFT code", "energy_above_hull_meV_per_atom": 42, "magnetic_order": "none"}, "notes_on_the_results": {"notes": ["Within 1.5 eV of the Fermi level the density of states, per eV and atom and averaged over about 0.1 eV, is highest (2.03) at the lower end of that range. Within 1.5 eV of the Fermi level it is lowest (0.28) at +0.70 eV.", "The remaining notes are on the crystal's structure and ground state.", "Another structure of this formula, one from Alexandria in space group P4/mmm, lies 37 meV per atom below the crystal."]}, "run_times": {"this_property": ["Our DFT code, r²SCAN single point with density of states (4 atoms, 10×10×10 k-mesh, 18×18×18 k-mesh for the density of states): 77 s on 4 vCPUs (Intel Xeon)."]}}